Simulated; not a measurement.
{"formula": "K2BaNpF8", "space_group": "I-4m2", "property": "relaxed structure and formation energy", "method": {"name": "r²SCAN", "program": "dft", "known_error": "On compounds of Pa to Cm in our tests, with or without rVV10, it missed over 50 measured formation enthalpies by 0.07 to 0.08 eV per atom and 147 volumes by 2.2% on average."}, "notes": ["A learned potential took the relaxation's first steps, and DFT finished it. No distortion of lower symmetry was looked for, except any that an order of spins or orbitals brings, so the crystal may be unstable against one.", "The values with spin–orbit coupling rest on a further run, with no atom moved and the spins started along c. All the others leave it out. With Pa to Cm we haven't tested the coupling's effect on the formation energy against measurement, and it can differ much between functionals and between programs.", "The hull is built from a list of measured and predicted phases of these elements, in the same method. Most of those were relaxed by a learned potential and then loosely by DFT, which in a few left the potential's cell as it was.", "In our tests the cohesive energies of Th to Cm missed by up to 1 eV per atom.", "A label such as K1 counts that element's sites, in the structure's order.", "The formation energy is relative to bcc K, bcc Ba, α-Np and F₂ molecules.", "Our list of phases has no other structure of this formula, so none was compared.", "A partly filled 5f shell has several states in r²SCAN, and a calculation can end in one that is up to 0.1 eV per atom above the lowest, with another gap and another ranking of the magnetic orders.", "The moments on neptunium are the spins alone, without the orbital moment, which opposes the spin and is usually as large or larger. The real moments on neptunium, and their order, may be quite different, or they may vanish.", "Neptunium has no stable isotope, so this crystal is radioactive.", "With spin–orbit coupling a gap in r²SCAN is usually too narrow, so it needn't be nearer the real one than the gap without.", "r²SCAN can choose the wrong magnetic order, or give one to a crystal that really has none."], "caution": "Some of these results are doubtful; see the notes after them.", "structure": {"cell": {"a": 5.99, "c": 11.73}, "sites": [["K", "2a", 0, 0, 0], ["K", "2c", 0, 0.5, 0.25], ["Ba", "2b", 0, 0, 0.5], ["Np", "2d", 0, 0.5, 0.75], ["F", "16j", 0.2178, 0.2778, 0.6369]], "relaxed_in": "r²SCAN", "before_relaxation": {"source": "a calculated one from the Alexandria database", "space_group": "I-4m2", "cell": {"a": 6.079, "c": 11.838}, "sites": [["K", "2a", 0, 0, 0], ["K", "2c", 0, 0.5, 0.25], ["Ba", "2b", 0, 0, 0.5], ["Np", "2d", 0, 0.5, 0.75], ["F", "16j", 0.2157, 0.2791, 0.6372]]}}, "values": {"formation_energy_eV_per_atom": -3.787, "energy_above_hull_meV_per_atom": 4, "cohesive_energy_eV_per_atom": 5.05, "band_gap_eV": 1.79, "gap_is_direct": true, "least_direct_gap_eV": 1.79, "density_g_per_cm3": 4.77, "volume_Å3_per_atom": 17.54, "magnetic_order": "ferromagnetic", "kind_of_order_is_decided_in_this_method": false, "net_moment_μB_per_formula_unit": 3.0, "formation_energy_with_spin_orbit_eV_per_atom": -3.786, "band_gap_with_spin_orbit_eV": 1.55, "dimensions_of_bonding": 3, "is_polar": false, "nearest_neighbours_Å": {"Np–F": 2.29, "Ba–F": 2.66, "K–F": 2.68}, "neighbours": {"K1": "8 F at 2.68 Å [KF₈ cube]", "K2": "8 F at 2.72 Å [distorted KF₈ cube]", "Ba": "8 F at 2.66 Å [distorted BaF₈ cube]", "Np": "8 F at 2.29 Å [NpF₈ cube]", "F": "1 Np at 2.29 Å, 1 Ba at 2.66 Å and 2 K at 2.68 and 2.72 Å"}, "lowest_mixture_of_other_formulas": [{"formula": "K2NpF6", "space_group": "Immm", "share_of_atoms": 0.75, "formation_energy_eV_per_atom": -3.66, "structure_is_by_analogy": true}, {"formula": "BaF2", "space_group": "Fm-3m", "share_of_atoms": 0.25, "formation_energy_eV_per_atom": -4.183, "structure_is_from": "the Materials Project"}], "energy_above_that_mixture_meV_per_atom": 4}, "notes_on_the_results": {"notes": ["The lowest orders that were compared lie within 1 meV per magnetic atom of each other, so in this method the crystal would order only below about 10 K, if at all, unless other pairs of spins couple more strongly.", "Through its 8 F, Ba shares edges with 4 Np. Through its 8 F, Np shares edges with 4 Ba. That count leaves out K.", "The magnetic order is undecided, since the lowest states are too close to rank with confidence.", "The band gap is direct, at the zone-boundary point k = (0, 0, 1). Both edges of the gap belong to the majority spin. The valence bands are as high at the zone-boundary point k = (0.5, 0.5, 0), to within 0.01 eV. r²SCAN puts the filled 5f levels of neptunium too high and the empty ones too low, so the real gap may be much wider than r²SCAN's, as it was by 1.5 to 2 eV in our tests of three dioxides. Here k is in the reciprocal axes of the conventional cell."]}, "run_times": {"relaxation_and_ground_state": ["The learned potential PET-OMat, first guess at the structure, which DFT may not use (12 atoms): 10 s on 4 vCPUs (AMD EPYC).", "r²SCAN single point, 8 runs: from 28 s (12 atoms, 75 k-points, spin-polarised) to 1.9 min (12 atoms, 200 k-points, spin-polarised) on 4 vCPUs (Intel Xeon), summing to 7.8 min.", "r²SCAN single point, 2 runs (24 atoms, spin-polarised): 16 s (32 k-points, light settings) and 24 s (100 k-points) on 16 vCPUs (AMD EPYC).", "r²SCAN relaxation (12 atoms, 75 k-points, spin-polarised, 5 steps): 20 s on 16 vCPUs (AMD EPYC).", "r²SCAN single point with band energies, 2 runs (12 atoms, 200 k-points, spin-polarised): 16 s (bands at 39 k-points) and 21 s (bands at 51 k-points) on 16 vCPUs.", "r²SCAN single point with band energies (12 atoms, 32 k-points, bands at 10 k-points, spin-polarised): 44 s on 4 vCPUs (Intel Xeon).", "r²SCAN+SOC single point with band energies, 2 runs (12 atoms, 32 k-points): 31 s (bands at 10 k-points) and 94 s (with a search for the band edges over many further k-points) on 16 vCPUs.", "Together these used 94 vCPU-minutes."]}}